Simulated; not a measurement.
{"formula": "Pd8Ga2Si", "space_group": "C2/m", "property": "Bader charges", "method": {"name": "r²SCAN, with Bader's analysis of the density", "program": "our DFT code", "known_error": "In our tests on over 100 crystals, our DFT code's and VASP's mean charges of an element differed by 0.01 e in the median, and by about 0.3 e at most, in perchlorates, where our DFT code's match a calculation with all the electrons."}, "notes": ["Sites are numbered by element in the order of the structure's list, and are given only where an element's atoms differ by 0.05 e or more.", "A Bader charge is not an oxidation state: in a salt it's usually smaller, and in an alloy it also counts how the atoms share the space.", "Our own script averages the atoms' charges, and gives any maximum of the density on a bond between two like atoms of a non-metal or metalloid to those atoms.", "Electrons between the atoms, as in an electride, count as an atom's unless the density has a maximum there."], "values": {"mean_charges_e": {"Pd": -0.3, "Ga": 0.66, "Si": 1.05}, "charges_of_unlike_sites_e": {"Pd1": -0.25, "Pd2": -0.4, "Pd3": -0.24, "Pd4": -0.29}, "mean_basin_volumes_Å3": {"Pd": 16.5, "Ga": 11.3, "Si": 9.8}}, "structure": {"cell": {"a": 15.399, "b": 4.046, "c": 5.474, "beta": 105.88}, "sites": [["Pd", "4i", 0.0986, 0, 0.433], ["Pd", "4i", 0.151, 0, 0.9694], ["Pd", "4i", 0.2854, 0, 0.6933], ["Pd", "4i", 0.4773, 0, 0.2337], ["Ga", "4i", 0.3182, 0, 0.2755], ["Si", "2a", 0, 0, 0]], "relaxed_in": "r²SCAN", "starting_structure": "a calculated one from the Alexandria database"}, "ground_state": {"method": "r²SCAN", "program": "our DFT code", "energy_above_hull_meV_per_atom": 36, "magnetic_order": "none"}, "run_times": {"this_property": ["Our DFT code, r²SCAN single point with Bader charges (11 atoms, 576 k-points): 31 s on 16 vCPUs (Intel Xeon)."]}}